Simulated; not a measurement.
{"formula": "Sc2HfAl6", "space_group": "P6/mmm", "property": "relaxed structure and formation energy", "method": {"name": "r²SCAN", "program": "dft", "known_error": "On alloys and other crystals with few anions or none in our tests, it missed measured formation enthalpies by 0.05 eV per atom and volumes by 1.5% on average. Its competing phases and elements may have used any of our builds. Put on one zero, their energies agreed within 0.13 meV per atom in nine of ten, but about one magnetic run in fifty ended in another state."}, "notes": ["A learned potential took the relaxation's first steps, and DFT finished it. No distortion of lower symmetry was looked for, except any that an order of spins or orbitals brings, so the crystal may be unstable against one.", "The values with spin–orbit coupling rest on a further run, with no atom moved. All the others leave it out.", "The hull is built from a list of measured and predicted phases of these elements, in the same method. Most of those were relaxed by a learned potential and then loosely by DFT, which in a few left the potential's cell as it was.", "In our tests the cohesive energies of 22 transition metals missed by 0.4 eV per atom on average, and a compound carries its elements' errors in proportion.", "The states at the Fermi level are averaged over about 0.1 eV.", "The formation energy is relative to hcp Sc (ferromagnetic in r²SCAN, unlike the real metal; the moments lower that metal by about 40 meV per Sc atom), hcp Hf and fcc Al.", "Our list of phases has no other structure of this formula, so none was compared."], "values": {"formation_energy_eV_per_atom": -0.471, "energy_above_hull_meV_per_atom": 53, "cohesive_energy_eV_per_atom": 4.47, "band_gap_eV": 0.0, "states_at_fermi_level_per_eV_per_atom": 0.3, "unenhanced_sommerfeld_coefficient_mJ_per_K2_per_mol_of_atoms": 0.71, "density_g_per_cm3": 4.44, "volume_Å3_per_atom": 17.89, "magnetic_order": "none", "formation_energy_with_spin_orbit_eV_per_atom": -0.47, "band_gap_with_spin_orbit_eV": 0.0, "states_at_fermi_level_with_spin_orbit_per_eV_per_atom": 0.3, "dimensions_of_bonding": 3, "is_polar": false, "nearest_neighbours_Å": {"Al–Al": 2.56, "Hf–Al": 3.0, "Sc–Al": 3.01}, "neighbours": {"Sc": "12 Al at 3.01 Å and 2 Sc at 3.15 Å", "Hf": "12 Al at 3.00 Å and 2 Hf at 3.15 Å", "Al": "5 Al (2 at 2.56, 1 at 2.57 and 2 at 3.15 Å), 2 Hf at 3.00 Å and 4 Sc at 3.01 Å"}, "lowest_mixture_of_other_formulas": [{"formula": "ScAl2", "space_group": "Fd-3m", "share_of_atoms": 0.667, "formation_energy_eV_per_atom": -0.53, "structure_is_from": "the Materials Project"}, {"formula": "HfAl2", "space_group": "P6_3/mmc", "share_of_atoms": 0.333, "formation_energy_eV_per_atom": -0.512, "structure_is_from": "the Materials Project"}], "energy_above_that_mixture_meV_per_atom": 53}, "structure": {"cell": {"a": 7.687, "c": 3.146}, "sites": [["Sc", "2c", "1/3", "2/3", 0], ["Hf", "1a", 0, 0, 0], ["Al", "6k", 0.3329, 0, 0.5]], "relaxed_in": "r²SCAN", "before_relaxation": {"source": "a calculated one from the Alexandria database", "space_group": "P6/mmm", "cell": {"a": 7.729, "c": 3.142}, "sites": [["Sc", "2c", "1/3", "2/3", 0], ["Hf", "1a", 0, 0, 0], ["Al", "6k", 0.3336, 0, 0.5]]}}, "notes_on_the_results": {"notes": ["No lower state came from starting with parallel or opposed spins."]}, "run_times": {"relaxation_and_ground_state": ["The learned potential PET-MAD, first guess at the structure, which DFT may not use (9 atoms): 13 s on 4 vCPUs (AMD EPYC).", "r²SCAN single point, 10 runs: from 8 s (9 atoms, 72 k-points, spin-polarised) to 21 s (18 atoms, 150 k-points, spin-polarised, light settings) on 4 vCPUs (AMD EPYC), summing to 1.7 min.", "r²SCAN single point, 2 runs (18 atoms, spin-polarised, light settings): 11 s (198 k-points) and 14 s (216 k-points) on 16 vCPUs (AMD EPYC).", "r²SCAN relaxation (9 atoms, 300 k-points, 6 steps): 15 s on 4 vCPUs (AMD EPYC).", "r²SCAN relaxation (9 atoms, 784 k-points, 4 steps): 10 s on 16 vCPUs (AMD EPYC).", "r²SCAN single point with band energies (9 atoms, 325 k-points, bands at 152 k-points): 7 s on 16 vCPUs (AMD EPYC).", "r²SCAN single point with density of states (9 atoms, 144 k-points, 1,152-point k-mesh for the density of states): 12 s on 4 vCPUs (AMD EPYC).", "r²SCAN+SOC single point with density of states (9 atoms, 144 k-points, 1,152-point k-mesh for the density of states): 14 s on 16 vCPUs (AMD EPYC).", "Together these used 24 vCPU-minutes."]}}